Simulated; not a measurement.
{"formula": "Cu3AsS4", "space_group": "Pmn2_1", "property": "point defect", "of": {"defect": "Cu on As's site"}, "method": {"name": "r²SCAN supercell at one k-point, searched from several starting structures in PBEsol, corrected for its size, and set against HSE06's band edges", "program": "VASP 6.6.1, with our DFT code for the band edges and the permittivity, and pydefect 0.10.1 for the correction", "known_error": "This sort of defect wasn't checked systematically, but donors' levels deeper than 0.1 eV were 0.4 eV from measured ones on average, and anion vacancies' 0.6 eV; formation energies were 0.5 eV off for Schottky and Frenkel pairs, nearly all in halides, and a like calculation of neutral oxygen vacancies was 0.8 eV off."}, "notes": ["Where Cu has a partly filled d or f shell, its levels are less sure, since r²SCAN misplaces such a shell.", "Only the nearest neighbours are listed, so longer bonds may be left out.", "The remaining notes are on the crystal's structure and ground state.", "r²SCAN puts Cu's and Ag's filled d levels too high, so such a compound's gap is typically 0.6 to 1.1 eV too narrow, and can close."], "caution": "Some of these results are doubtful; see the notes after them.", "structure": {"cell": {"a": 7.373, "b": 6.407, "c": 6.127}, "sites": [["Cu", "2a", 0, 0.1595, 0], ["Cu", "4b", 0.2494, 0.3285, 0.5047], ["As", "2a", 0, 0.83, 0.498], ["S", "2a", 0, 0.1575, 0.3719], ["S", "2a", 0, 0.8268, 0.8646], ["S", "4b", 0.2489, 0.6626, 0.3747]], "relaxed_in": "r²SCAN", "starting_structure": "a measured one from the Crystallography Open Database"}, "values": {"host_band_gap_eV": 0.94, "stable_charges": [-1, -2], "further_charges_may_be_stable": true, "transition_levels": [{"charges": "-1/-2", "above_valence_band_eV": null, "below_conduction_band_eV": null}], "formation_energy_with_fermi_level_at_valence_band_top_eV": {"-1": null, "-2": 1.89}, "formation_energy_with_fermi_level_in_mid_gap_eV": 0.95, "growth_for_these_energies": {"favours_the_defect": "most", "chemical_potentials_from_elements_at_0_K_eV": {"Cu": -0.58, "As": -0.7}, "in_equilibrium_with": ["the phases into which the crystal would decompose, in its place", "solid CuS from our own calculations"]}}, "ground_state": {"method": "r²SCAN", "program": "our DFT code", "energy_above_hull_meV_per_atom": 24, "magnetic_order": "none"}, "notes_on_the_results": {"notes": ["Charges from −2 to −4 were calculated, in a supercell of 64 atoms whose images lie 11.5 Å apart. There, at one mean-value k-point, away from Γ, VASP relaxed six defect structures with PBEsol, and then, with r²SCAN, the best at each charge that the defect held. A relaxation stops, often at its first step in the second functional, once it is predicted to gain under 4 meV more in the first or 8 meV in the second, and that gain is counted. One that runs out of steps may have up to 50 meV left. The size correction (after Kumagai and Oba) uses a static permittivity of 13.2 to 14.4 by axis, from our DFT code's perturbation theory with r²SCAN. That functional gives this crystal a direct gap of only 0.16 eV, so the permittivity is a rough one, from a coarse k-mesh that avoids the points of high symmetry.", "Aligned by the mean electrostatic potential, HSE06's valence-band top lies 0.61 eV below r²SCAN's, and its conduction-band bottom 0.15 eV above r²SCAN's, whose gap is 0.18 eV with the supercell's settings. Unless it is said below, a deep level stays put while those edges move, so its depth changes by that edge's shift.", "The level (−1/−2) isn't settled: at a charge of −1, not every starting structure settled in the search for a distortion that traps its hole. It isn't known whether the defect can turn positive.", "At a charge of −2, it has 4 S at 2.23 to 2.26 Å, where As had 4 S at 2.25 Å.", "These energies put the crystal 24 meV per atom above its competing phases of other formulas, which is within the functional's error, so it is taken as level with them, which narrows the chemical potentials' range or fixes them.", "These further numbers aren't settled. With a calculated band mass of 0.59 free-electron masses, a hydrogen-like model would bind the hole at a charge of −1 by roughly 0.17 eV.", "Whether a charge more positive than −1 is stable isn't known, since that turns on an energy that this method can't give.", "These numbers aren't settled, and are only for information. With the Fermi level at the valence-band top, the formation energy came out at 1.68 eV or less at a charge of 0 and 1.72 eV or less at −1. A bound isn't a run's energy, but that of the next charge with a weakly bound carrier added.", "Another form of this crystal is 2 meV per atom lower, so this one may be unstable to a distortion that this supercell can't hold."]}, "run_times": {"this_property": ["Our DFT code, r²SCAN single point (16 atoms, 36 k-points): 14 s on 4 vCPUs (AMD EPYC).", "Our DFT code, HSE06 single point with band energies, 2 runs (16 atoms, 54 k-points): 2.5 min (bands at 2 k-points) and 2.8 min (bands at 4 k-points) on 16 vCPUs (AMD EPYC).", "Our DFT code, HSE06 single point (16 atoms, 54 k-points): 87 s on 16 vCPUs (AMD EPYC).", "Our DFT code, r²SCAN single point with band energies (16 atoms, 64 k-points, bands at 4 k-points): 14 s on 4 vCPUs (AMD EPYC).", "Our DFT code, r²SCAN DFPT permittivity and Born charges with their ground state (16 atoms, 36 k-points): 4.2 min on 16 vCPUs (AMD EPYC).", "Our DFT code, r²SCAN DFPT Γ-point phonons with their ground state (16 atoms, 36 k-points): 45 min on 16 vCPUs (AMD EPYC).", "pydefect, finite-size charge corrections, 7 runs: 2 to 3 s each on 4 vCPUs (AMD EPYC), summing to 17 s.", "Its runs, timed or not, include those on the perfect crystal, and any on an element, but not those behind its hull of competing phases."]}}